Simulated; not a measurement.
{"material": "amorphous SiO₂/largely crystalline HfO₂ with an oxide layer of 75% C and 25% Dy", "family": "dipole layers between amorphous silica and largely crystalline hafnia", "design": {"dopant": "Dy", "codopant": "C", "share": 75}, "added_cations_1e14_per_cm2": {"C": 5.44, "Dy": 1.81}, "method": "Learned potentials made this structure. NEP89 quenched the two films, and PET-MAD relaxed them, and then, with every mass set to 25 u, melted the middle of the stack at 5000 K, held it at 3200 K for 4.5 ps, cooled it to 1400 K in 9 ps and then to 100 K, and relaxed it. r²SCAN in our DFT code at 500 eV (PAW, Γ point, dipole correction) then relaxed it for up to 12 steps, towards 0.12 eV/Å. Atoms tagged 0 stayed where the potentials put them, and those tagged 2 moved as one body. The undoped stacks' and crystalline oxides' values were calculated beforehand in our DFT code, with the same PAW files. A threshold shift is the vacuum step of a blank, which is the same stack with a layer of HfO₂, less this stack's. The learned potential is poor for open 4f shells, so it melted Y in place of Dy, and only the DFT relaxation tells the two apart. There Dy is trivalent, with its 4f electrons held in the core, so their levels are left out of the gap. In trials with C alone, no chain of bonds joined the silica to the hafnia in 12 of 16 cells. The shift of such a cell is that of two separate faces with the oxide between them, and not of a bonded gate stack. About half of the carbon was free CO₂.", "check_against_measurements": "This method missed its check: for six elements, differences between mean shifts were 0.32 V off, where 0.25 was allowed and predicting no change gives 0.44. That supports a large change's direction, and not its size. The other quantities are unchecked. No measured shift was compared for C. Measured with Dy alone, in other stacks: about −0.25 V from a 1 nm cap, of which an unknown share reached the interface (Van Elshocht et al., Journal of Vacuum Science and Technology B 27, 209, 2009).", "limits": "There is no silicon channel, gate metal or fixed charge, and the layer was put at the interface by hand. The potentials have no explicit long-range electrostatics. PET-MAD's energies favour large dipoles more than r²SCAN's do, so it probably exaggerates differences between layers. The slab's free faces can set its gap. The melt's height is fixed by an assumed volume for each oxide, which the added thickness mostly repeats.", "note": "This is one small glass. Its step scatters from glass to glass by 0.6 to 1.2 V, depending on the layer, so only the mean of many is a prediction. A state's shares are as our DFT code divides it among the atoms, and another division would give other shares.", "caution": "Some of these results are doubtful; see the notes after them.", "zero_of_the_shifts": "The blank only adds HfO₂ to HfO₂, which should shift nothing, yet its vacuum step lies 0.26 ± 0.05 V from that of the stack with no layer, for an unknown cause. So the zero of these shifts is unsure by about that much, and those from the blank were mostly more negative than the measured ones.", "r2SCAN": {"vacuum_step_hafnia_less_silica_eV": -1.116, "slab_gap_eV": 4.474, "highest_filled_state_shares": {"O": 0.94, "Si": 0.0, "Hf": 0.04, "C": 0.0, "Dy": 0.02}, "lowest_empty_state_shares": {"O": 0.41, "Si": 0.0, "Hf": 0.59, "C": 0.0, "Dy": 0.0}, "threshold_shift_V": 0.14, "largest_force_left_eV_per_angstrom": 0.093, "dopants": {"C": {"effective_coordination_number": 2.32, "oxygen_bond_angstrom": 1.201, "share_of_its_oxygens_on_Si": 0.0, "share_of_its_oxygens_on_Hf": 0.36}, "Dy": {"effective_coordination_number": 5.84, "oxygen_bond_angstrom": 2.298, "share_of_its_oxygens_on_Si": 0.36, "share_of_its_oxygens_on_Hf": 0.64}}, "Si_O_Si_bridges": 47, "oxygens_on_one_Si": 3, "O_O_bonds": 0}, "structure_from_the_learned_potentials": {"cell_angstrom": [10.5, 10.5, 30.0], "elements": "O O O O O O Si O Si Si Si O O O O O Si Si Si O O O O O O Si Si Si O O O Si O O O O Si O O O O Si O O O O Si Si O O Si Si O O Si O O O O O Si Si Si Si O O O Si O O O Si O O Hf O O Hf O Hf O O O Hf O Hf O O O O Hf O Hf Hf Hf Hf O O O O O O Hf O O O Hf O Hf O O O O Hf O O Hf Hf O O O Hf O O Hf O Hf O O O Hf Hf O O O Hf Hf O O O O Hf O O O O O O O O O O C C Dy C O O C O O C C Dy O O O", "tags": "10111001101101000101001001100010000101111001000010001111001111100101010121112212222122111221211121121122211112112222121221122112211122122111222111111111111111111111111", "positions_angstrom": [[7.793, 2.603, 9.73], [5.072, 6.774, 6.408], [5.947, 5.739, 9.609], [8.564, 4.133, 11.752], [1.354, 8.192, 11.857], [7.881, 7.636, 6.07], [1.552, 8.604, 6.413], [5.884, 8.164, 10.854], [4.405, 5.269, 9.595], [4.148, 9.952, 6.245], [8.483, 0.048, 11.531], [3.673, 6.256, 10.634], [2.979, 3.093, 6.315], [3.813, 2.043, 12.269], [3.766, 5.393, 8.137], [9.77, 1.144, 8.502], [4.413, 2.364, 6.546], [5.95, 8.923, 12.3], [8.202, 1.289, 8.906], [4.261, 3.755, 10.195], [1.189, 4.68, 7.897], [5.832, 3.13, 6.238], [2.083, 0.121, 12.104], [2.469, 7.542, 7.277], [9.342, 5.638, 5.349], [0.92, 6.693, 11.436], [3.63, 0.499, 11.784], [9.357, 4.074, 5.796], [6.7, 7.83, 8.262], [0.802, 9.751, 7.276], [1.112, 6.609, 9.826], [0.252, 5.694, 8.758], [4.373, 0.968, 5.698], [9.897, 6.681, 7.757], [2.63, 5.498, 5.814], [8.149, 6.908, 10.207], [3.447, 0.871, 8.699], [8.017, 0.028, 9.952], [0.783, 9.874, 9.859], [6.219, 2.902, 11.792], [9.907, 6.484, 12.044], [7.42, 2.819, 6.518], [1.883, 1.278, 8.516], [4.404, 4.609, 12.615], [0.444, 3.66, 5.708], [4.423, 2.023, 8.135], [1.805, 4.212, 6.44], [0.62, 0.262, 8.516], [6.232, 8.106, 13.678], [3.784, 10.035, 7.838], [9.432, 7.019, 6.217], [6.34, 7.835, 6.684], [4.753, 10.019, 12.421], [9.719, 5.028, 9.833], [6.651, 7.21, 9.755], [1.858, 5.673, 12.302], [8.34, 2.939, 5.11], [7.462, 1.465, 7.451], [4.133, 7.003, 13.146], [3.853, 0.506, 10.199], [4.676, 3.274, 11.687], [8.741, 5.662, 11.136], [3.446, 5.947, 12.205], [3.541, 6.37, 6.863], [8.438, 3.956, 7.194], [7.459, 9.621, 12.349], [2.795, 9.296, 5.54], [7.764, 2.848, 11.329], [5.598, 9.187, 6.12], [9.923, 9.948, 12.0], [0.24, 7.899, 5.674], [0.934, 9.68, 11.447], [7.781, 3.081, 22.872], [4.942, 1.37, 17.269], [2.462, 6.522, 20.787], [8.947, 2.773, 19.121], [7.78, 10.082, 22.872], [3.942, 1.327, 23.369], [8.573, 4.814, 21.22], [1.277, 6.576, 24.464], [7.824, 1.329, 24.829], [10.309, 6.578, 23.07], [10.308, 3.078, 23.072], [7.741, 3.014, 20.67], [2.571, 4.827, 24.84], [1.277, 3.076, 24.465], [1.179, 8.045, 20.497], [5.637, 8.002, 17.657], [8.984, 1.262, 21.227], [7.824, 4.828, 24.827], [6.531, 3.076, 24.459], [3.62, 8.412, 21.235], [9.194, 4.827, 23.356], [2.348, 3.231, 20.802], [4.715, 4.77, 19.116], [7.477, 10.056, 20.755], [0.131, 1.326, 24.885], [8.77, 6.972, 18.965], [7.433, 6.11, 12.45], [5.384, 1.326, 24.89], [5.801, 4.893, 17.183], [3.641, 10.138, 19.222], [1.277, 10.076, 24.465], [0.13, 4.828, 24.886], [2.53, 6.58, 22.883], [3.636, 4.791, 17.22], [5.881, 6.064, 13.772], [6.429, 8.268, 20.796], [4.985, 1.402, 19.716], [10.307, 10.076, 23.073], [1.168, 1.603, 20.67], [3.544, 2.978, 19.242], [5.055, 10.076, 23.077], [6.531, 6.575, 24.458], [2.572, 1.33, 24.841], [5.384, 8.325, 24.89], [4.937, 8.483, 19.385], [9.194, 1.327, 23.357], [6.058, 3.217, 19.552], [2.529, 3.081, 22.882], [7.782, 6.58, 22.872], [7.775, 6.635, 20.706], [3.178, 2.607, 15.141], [2.572, 8.329, 24.838], [3.943, 8.326, 23.367], [8.999, 8.378, 21.186], [10.115, 8.475, 19.301], [5.384, 4.826, 24.89], [7.823, 8.328, 24.826], [4.65, 5.257, 15.283], [2.306, 10.059, 20.669], [10.068, 1.214, 19.516], [0.13, 8.325, 24.887], [5.055, 3.076, 23.077], [1.103, 2.691, 14.116], [6.531, 10.075, 24.459], [9.195, 8.326, 23.356], [3.744, 6.646, 19.274], [3.674, 1.269, 21.261], [0.877, 10.129, 19.193], [5.056, 6.576, 23.075], [3.942, 4.826, 23.368], [2.529, 10.082, 22.882], [3.857, 4.8, 21.203], [7.338, 6.243, 15.131], [8.834, 10.092, 19.199], [6.468, 1.339, 21.126], [9.422, 0.464, 15.116], [6.105, 10.254, 19.263], [1.348, 4.888, 20.454], [3.742, 10.354, 15.993], [10.44, 7.671, 15.1], [9.91, 0.86, 16.076], [4.664, 4.982, 16.509], [7.214, 6.738, 17.314], [9.93, 8.033, 16.205], [8.442, 1.568, 12.06], [6.372, 5.886, 19.544], [4.337, 0.601, 16.627], [10.413, 1.252, 17.051], [0.122, 8.168, 17.277], [7.87, 3.451, 15.035], [2.147, 2.662, 14.618], [8.523, 7.583, 13.844], [6.827, 3.4, 14.529], [8.909, 3.471, 15.541], [8.65, 8.288, 16.224]]}, "structure_after_r2SCAN": {"cell_angstrom": [10.5, 10.5, 30.0], "elements": "O O O O O O Si O Si Si Si O O O O O Si Si Si O O O O O O Si Si Si O O O Si O O O O Si O O O O Si O O O O Si Si O O Si Si O O Si O O O O O Si Si Si Si O O O Si O O O Si O O Hf O O Hf O Hf O O O Hf O Hf O O O O Hf O Hf Hf Hf Hf O O O O O O Hf O O O Hf O Hf O O O O Hf O O Hf Hf O O O Hf O O Hf O Hf O O O Hf Hf O O O Hf Hf O O O O Hf O O O O O O O O O O C C Dy C O O C O O C C Dy O O O", "tags": "10111001101101000101001001100010000101111001000010001111001111100101010121112212222122111221211121121122211112112222121221122112211122122111222111111111111111111111111", "positions_angstrom": [[7.806, 2.604, 9.73], [5.072, 6.774, 6.408], [5.976, 5.736, 9.608], [8.596, 4.14, 11.749], [1.396, 8.207, 11.827], [7.881, 7.636, 6.07], [1.552, 8.604, 6.413], [5.902, 8.168, 10.841], [4.434, 5.26, 9.583], [4.148, 9.952, 6.245], [8.491, 0.047, 11.517], [3.686, 6.244, 10.604], [2.979, 3.093, 6.315], [3.837, 2.052, 12.273], [3.766, 5.393, 8.137], [9.77, 1.144, 8.502], [4.413, 2.364, 6.546], [5.938, 8.922, 12.292], [8.202, 1.289, 8.906], [4.303, 3.747, 10.186], [1.189, 4.68, 7.897], [5.832, 3.13, 6.238], [2.074, 0.151, 12.1], [2.469, 7.542, 7.277], [9.342, 5.638, 5.349], [0.958, 6.704, 11.433], [3.627, 0.512, 11.784], [9.357, 4.074, 5.796], [6.7, 7.83, 8.262], [0.802, 9.751, 7.276], [1.127, 6.59, 9.823], [0.252, 5.694, 8.758], [4.373, 0.968, 5.698], [9.897, 6.681, 7.757], [2.63, 5.498, 5.814], [8.19, 6.933, 10.176], [3.447, 0.871, 8.699], [8.018, 0.025, 9.943], [0.778, 9.885, 9.862], [6.248, 2.892, 11.794], [9.944, 6.499, 12.028], [7.42, 2.819, 6.518], [1.883, 1.278, 8.516], [4.44, 4.622, 12.6], [0.444, 3.66, 5.708], [4.423, 2.023, 8.135], [1.805, 4.212, 6.44], [0.62, 0.262, 8.516], [6.287, 8.139, 13.675], [3.784, 10.035, 7.838], [9.432, 7.019, 6.217], [6.34, 7.835, 6.684], [4.746, 10.021, 12.409], [9.719, 5.029, 9.826], [6.678, 7.21, 9.754], [1.911, 5.713, 12.316], [8.34, 2.939, 5.11], [7.462, 1.465, 7.451], [4.237, 7.053, 13.047], [3.853, 0.515, 10.199], [4.707, 3.278, 11.686], [8.756, 5.684, 11.136], [3.501, 5.969, 12.184], [3.541, 6.37, 6.863], [8.438, 3.956, 7.194], [7.457, 9.628, 12.326], [2.795, 9.296, 5.54], [7.794, 2.856, 11.33], [5.598, 9.187, 6.12], [9.917, 9.913, 11.998], [0.24, 7.899, 5.674], [0.941, 9.689, 11.447], [7.986, 3.316, 22.757], [5.192, 1.597, 17.148], [2.666, 6.765, 20.674], [9.15, 3.022, 19.004], [7.986, 10.318, 22.758], [4.148, 1.563, 23.254], [8.808, 5.048, 21.109], [1.482, 6.812, 24.349], [8.03, 1.565, 24.714], [10.514, 6.814, 22.956], [10.513, 3.314, 22.958], [7.962, 3.253, 20.56], [2.777, 5.062, 24.726], [1.483, 3.312, 24.35], [1.393, 8.258, 20.313], [5.874, 8.194, 17.562], [9.2, 1.499, 21.107], [8.03, 5.064, 24.712], [6.737, 3.311, 24.344], [3.826, 8.656, 21.118], [9.4, 5.063, 23.242], [2.556, 3.461, 20.695], [4.923, 4.991, 19.06], [7.697, 10.286, 20.638], [0.336, 1.562, 24.77], [9.001, 7.2, 18.828], [7.48, 6.143, 12.375], [5.59, 1.561, 24.775], [5.914, 5.092, 17.085], [3.849, 10.365, 19.095], [1.483, 10.311, 24.35], [0.336, 5.064, 24.772], [2.736, 6.816, 22.768], [3.743, 5.026, 17.214], [5.979, 6.106, 13.744], [6.66, 8.485, 20.665], [5.208, 1.633, 19.62], [10.512, 10.312, 22.959], [1.379, 1.854, 20.546], [3.772, 3.196, 19.148], [5.261, 10.312, 22.962], [6.736, 6.811, 24.343], [2.777, 1.566, 24.727], [5.589, 8.561, 24.775], [5.159, 8.712, 19.27], [9.4, 1.563, 23.242], [6.277, 3.441, 19.452], [2.735, 3.317, 22.767], [7.987, 6.816, 22.757], [8.022, 6.864, 20.58], [3.237, 2.788, 15.183], [2.778, 8.565, 24.724], [4.149, 8.562, 23.253], [9.228, 8.623, 21.05], [10.314, 8.735, 19.146], [5.59, 5.062, 24.775], [8.029, 8.564, 24.712], [4.685, 5.42, 15.235], [2.525, 10.298, 20.542], [10.277, 1.466, 19.398], [0.335, 8.561, 24.772], [5.261, 3.312, 22.962], [1.113, 2.94, 14.258], [6.737, 10.311, 24.344], [9.4, 8.562, 23.242], [3.991, 6.876, 19.197], [3.885, 1.49, 21.146], [1.083, 10.379, 19.084], [5.261, 6.811, 22.961], [4.148, 5.062, 23.254], [2.735, 10.318, 22.768], [4.075, 5.03, 21.097], [7.485, 6.343, 15.044], [9.039, 10.35, 19.07], [6.686, 1.567, 21.015], [9.495, 0.747, 15.12], [6.319, 10.484, 19.157], [1.575, 5.122, 20.338], [4.105, 10.51, 15.847], [10.558, 8.064, 14.892], [10.053, 1.152, 16.042], [4.746, 5.183, 16.469], [7.413, 6.88, 17.229], [10.038, 8.355, 16.015], [8.475, 1.566, 12.043], [6.628, 6.075, 19.432], [4.638, 0.784, 16.508], [10.631, 1.567, 16.969], [0.225, 8.572, 17.074], [7.789, 3.763, 15.028], [2.179, 2.872, 14.715], [8.585, 7.725, 13.745], [6.814, 3.732, 14.384], [8.752, 3.718, 15.663], [8.734, 8.443, 16.056]]}, "notes_on_the_results": {"known_limit": "Where our DFT code holds a lanthanide's 4f shell in the core, it uses pslibrary's PAW files with an added f projector. That projector was set by agreement with VASP, so a repeat in VASP isn't wholly independent. "}, "run_times": ["melt and quench of 2 cells with the learned potential PET-MAD, 64 runs (167 atoms): 2,157 to 5,094 s each on 4 vCPUs (AMD EPYC, Intel Xeon).", "r²SCAN relaxation in our DFT code, 122 runs (167 atoms): 182 to 1,385 s each on 16 vCPUs (AMD EPYC, Intel Xeon).", "HSE06 single point in our DFT code, 4 runs (167 atoms): 470 to 719 s each on 16 vCPUs (AMD EPYC).", "r²SCAN relaxation in our DFT code (167 atoms): 643 s on 16 vCPUs (AMD EPYC)."]}